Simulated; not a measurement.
{"formula": "NaLi2NpI6", "space_group": "R3", "property": "refractive index and optical absorption", "method": {"name": "r²SCAN+rVV10 by independent particles, moved to HSE06's gap, without excitons, local fields, phonons or spin–orbit coupling", "program": "dft", "known_error": "We have no test on magnets, and in our tests on 54 other crystals with direct gaps over 1.2 eV, it missed the refractive index measured below the gap by 3% on average."}, "notes": ["In a magnet one shift for all transitions is crude, and those within an ion's own shell, which colour many such crystals, are missing. With Np, spin–orbit coupling could lower the edge by anything from almost nothing to about 1.2 eV, and no value from this spectrum is corrected for that. If p, d or f levels of Np and I form a band edge, spin–orbit coupling mixes them, which can brighten a weak or forbidden transition, though not one that parity forbids, and can shrink the spread between polarisations. r²SCAN+rVV10 misplaces the f levels of Np, so the transitions from or to them are unreliable.", "Spin–orbit coupling, which is left out, splits a partly filled f shell, and may change the gap and this spectrum markedly.", "The onsets share the error of HSE06's gap. We have no test on such magnets, and in our tests on four magnetic dioxides of actinides HSE06 missed the measured gap by 0.3 eV on average.", "The remaining notes are on the crystal's structure and ground state.", "A partly filled 5f shell has several states in r²SCAN, and a calculation can end in one that is up to 0.1 eV per atom above the lowest, with another gap and another ranking of the magnetic orders.", "The ground state's moments on neptunium are the spins alone, without the orbital moments that spin–orbit coupling brings. The real moments on neptunium, and their order, may be quite different, or they may vanish.", "r²SCAN puts the filled 5f levels of neptunium too high and the empty ones too low, so the real gap may be much wider than r²SCAN's, as it was by 1.5 to 2 eV in our tests of three dioxides.", "r²SCAN+rVV10 can choose the wrong magnetic order, or give one to a crystal that really has none."], "caution": "The crystal's structure or ground state is in some doubt; see the notes after the results.", "structure": {"cell": {"a": 7.604, "c": 21.213}, "sites": [["Na", "3a", 0, 0, 0], ["Li", "3a", 0, 0, 0.1878], ["Li", "3a", 0, 0, 0.6894], ["Np", "3a", 0, 0, 0.5059], ["I", "9b", 0.0201, 0.3375, 0.7646], ["I", "9b", 0.0312, 0.6952, 0.266]], "relaxed_in": "r²SCAN+rVV10", "starting_structure": "a calculated one from the Alexandria database"}, "values": {"refractive_index_at_long_wavelengths": 1.92, "electronic_permittivity": 3.7, "refractive_index_at_589_nm": 1.97, "refractive_index_at_589_nm_by_polarisation": {"across c": 1.97, "along c": 1.99}, "birefringence_at_long_wavelengths": 0.015, "birefringence_at_589_nm": 0.021, "abbe_number": 27, "onset_of_direct_absorption_at_1_per_μm_eV": 4.48, "onset_above_band_gap_eV": 0.98, "onset_of_direct_absorption_at_10_per_μm_eV": 4.62, "direct_absorption_at_589_nm_per_μm": 0, "efficiency_of_an_ideal_solar_cell_0.5_μm_thick_by_direct_absorption_percent": 0.3}, "ground_state": {"method": "r²SCAN+rVV10", "program": "dft", "energy_above_hull_meV_per_atom": 34, "magnetic_order": "ferromagnetic", "kind_of_order_is_decided_in_this_method": false}, "notes_on_the_results": {"notes": ["Every transition is moved up by 1.68 eV, which makes the least direct gap 3.54 eV, as in HSE06. The band gap in HSE06 is 3.49 eV, and without phonons nothing is absorbed between the two.", "The transition across r²SCAN+rVV10's least direct gap, at Γ, is forbidden or nearly so: its Kane energy 2|p|²/m is under 0.01 eV. The first transition at that point whose mean Kane energy is 1 eV or more lies 1.39 eV higher.", "Direct absorption that is under 1 per μm, but can still matter in a thick piece, begins at the least direct gap of 3.54 eV.", "Some polarisation reaches 1 per μm at 4.46 eV, and at 4.59 eV all of them do, a spread of 0.13 eV. By axis, it is first reached at 4.59 eV across c and 4.46 eV along c.", "Up to 11 eV, the mean ε₂, smoothed by 0.1 eV, has peaks of 2.0 at 4.8 eV, 4.7 at 6.7 eV and 7.5 at 8.7 eV.", "The remaining notes are on the crystal's structure and ground state.", "The magnetic order is undecided, since the lowest states are too close to rank with confidence. The spins lie 7.6 Å or more apart and hardly couple, so they would be paramagnetic at all but the lowest temperatures.", "The gap depends on the order: in r²SCAN+rVV10 and on the same k-points, another state, with opposed spins and no net moment, has a gap that is 0.08 eV wider."]}, "run_times": {"this_property": ["HSE06 single point with band energies, 2 runs (10 atoms, 25 k-points, bands at 4 k-points, spin-polarised): 3.8 to 5.1 min each on 16 vCPUs (Intel Xeon).", "PBEsol+U single point, 2 runs (10 atoms, 2×2×2 k-mesh, spin-polarised): 15 to 94 s each on 4 vCPUs (Intel Xeon).", "PBEsol+U search for the lowest filling of the orbitals (10 atoms, 2×2×2 k-mesh, spin-polarised, light settings): 1.7 min on 4 vCPUs (Intel Xeon).", "r²SCAN+rVV10 single point with independent-particle optics, 2 runs (10 atoms, 128 k-points, spin-polarised): 3.2 min (1 k-point for the optics, 33 empty bands) and 6.1 min (73 empty bands, k·p interpolation between the k-points) on 16 vCPUs (Intel Xeon).", "Together these used 5.1 vCPU-hours."]}}